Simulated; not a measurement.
{"material": "Two layers of SnSe₂, antiparallel, at −4% biaxial strain", "series": ["Two layers of SnSe₂, antiparallel: the biaxial strain changes"], "method": "Plane-wave PAW DFT in VASP, with static nuclei and a dipole correction, for a free-standing stack. It's relaxed in r²SCAN+rVV10 at 380 eV and 12×12 k-points, and again in each of rev-vdW-DF2, optB86b-vdW and LDA, on that method's own lattice. The lattice is the lone layer's, with the stated strain (positive is tensile). HSE06-D3(BJ) gives single points on the r²SCAN+rVV10 structures, at 350 eV and 9×9 k-points. Levels are generalised Kohn–Sham ones, on the mesh and the lines of symmetry, or for HSE06 on its mesh and at the main method's edges and valleys. Spin–orbit coupling is left out unless it's named, and starts with spin were tried in r²SCAN+rVV10. Each layer's type of structure is assumed, and it may never have been made in that form. The whole upper layer is shifted along the cell's long diagonal, and at each shift only its mean place in the plane is held. Each stacking keeps its symmetry, which in the hollows is threefold. Barriers and stresses are read from a Fourier series through those energies and slopes. Real bilayers switch by moving their walls, so the barrier gives no coercive field. The FFT grids are set by hand, so that compared runs share them, and VASP warns wherever one is under its accurate size.", "definitions": "In the eclipsed stacking the facing anions lie over each other, and the hollow ones are a third and two thirds of the cell's long diagonal from it. A stacking's letters are its planes' sites from the bottom, with capitals for the anions and a space between layers. Two layers are parallel if the sites run the same way from the first plane of each to its second. The binding energy is against the layers alone on the same lattice, per area of one interface, and a spacing is between the facing planes of atoms. The potential's step is the electrostatic potential in the vacuum above less that below, and so is positive where the dipole points up. An electron's vacuum level is that much higher below than above. The polarisation is the dipole per area, which is ε₀ times the step. The moved electrons are those that cross the middle of a gap as the layers are put together.", "known_errors": ["Against measurements, r²SCAN+rVV10's mean absolute error, as a share of their mean, is 16% for the steps of BN's and four dichalcogenides' parallel stacks of 2 to 6 layers (chiefly Wang et al., arXiv:2108.07659, and Cao et al., arXiv:2407.20303; 14 values, mostly too low; 18% in changes between like cases, with 13 of 16 the right way; mark met); 2.8% for a BN bilayer's steps up to 1.7 GPa (arXiv:2609.30491; 5 values, mostly too high; 13% in changes between like cases, with 10 of 10 the right way; mark met); 6% for the splittings at K between the layers of WSe₂ (2 values; 36% in changes between like cases, with 1 of 1 the right way; mark met); 7% for bilayers' shear modes (10 values, mostly too low; 29% in changes between like cases, with 4 of 4 the right way; mark met); 6% for their breathing modes (7 values, mostly too low; 48% in changes between like cases, with 5 of 5 the right way; mark met); 51% for a shear wall's width in WS₂ (Weston et al., arXiv:1911.12664, who don't define it; 1 value, too high; mark missed); 0.3% for hexagonal layers' lattice constants, against their bulk crystals' (11 values, mostly too high; 2.2% in changes between like cases, with 53 of 53 the right way; mark met); 1.6% for the distances between layers' middles, against their bulk crystals' (13 values, mostly too high; 3.4% in changes between like cases, with 67 of 67 the right way; mark met). The marks are our own, and were set beforehand.", "Barriers and binding energies weren't checked against measurements. In an early sample of these bilayers, the bridge's energy differs from the RPA's by 6% (40 cases, and 30% at worst) in r²SCAN+rVV10, and by 77% (40 cases, mostly above, and 124% at worst) in HSE06-D3(BJ). Neither the RPA nor HSE06-D3(BJ) has its own spacings, on which that energy depends steeply.", "The LDA has no long-range dispersion. Its binding energies in an early sample of bilayers differ from r²SCAN+rVV10's by 34% (144 cases, mostly below, and 50% at worst).", "In an early sample, Quantum ESPRESSO differs from VASP by 7% (47 cases, mostly below, and at worst −9.9 against +1.9 mV) in the step, and 11% (56 cases, mostly below, and 18% at worst) in the bridge's energy. Each such percentage is the sum of the differences' sizes over the sum of the values'. A later case can differ by more than the sample's worst.", "A Janus layer's own step differs between the codes through Quantum ESPRESSO's potentials, which were made for PBE. In one MoSSe layer its step is 11% under VASP's with PseudoDojo's and 5% over with SG15's, while harder potentials move VASP's by under 2%.", "Band edges and gaps weren't checked against measurements. These methods' gaps, HSE06's included, are usually under a free layer's quasiparticle gap."], "doubts": ["Some of these results are doubtful; see the notes after them."], "layers_from_the_bottom": [{"layer": "SnSe₂", "structure": "octahedral (T)", "r²SCAN+rVV10": {"own_lattice_constant_A": 3.816, "strain_percent": -4.0, "size_of_its_own_step_V": 0.0}}], "symmetry": "The two hollow stackings are each other's mirror images, with the same energy and opposite dipoles. So only the first is listed, and the bridge and the eclipsed stacking have no vertical dipole.", "lattice_constant_A": {"r²SCAN+rVV10": 3.663, "rev-vdW-DF2": 3.685, "optB86b-vdW": 3.678, "LDA": 3.62}, "binding_energy_in_the_lower_hollow_meV_per_A2": {"r²SCAN+rVV10": 16.92, "LDA": 12.54}, "stackings": {"first hollow": {"sites": "AbC AcB", "spacing_A": {"r²SCAN+rVV10": 3.203, "rev-vdW-DF2": 3.032, "optB86b-vdW": 3.043, "LDA": 2.866}, "potential's_step_mV": {"r²SCAN+rVV10": 7.1, "rev-vdW-DF2": 19.5, "optB86b-vdW": 18.8, "LDA": 19.3, "HSE06-D3(BJ)": 5.0}, "upward_force_left_on_the_upper_layer_eV_per_A_per_cell": {"HSE06-D3(BJ)": -0.114}, "electrons_moved_up_1e12_per_cm2": {"r²SCAN+rVV10": [-0.15]}, "rise_of_the_mean_potential_at_the_atoms_between_the_layers_mV": {"r²SCAN+rVV10": 10.2, "rev-vdW-DF2": 25.1, "rev-vdW-DF2 with spin–orbit coupling": 26.3, "optB86b-vdW": 24.1, "LDA": 27.7, "HSE06": 7.4}, "shear_mode_of_rigid_layers_per_cm": {"r²SCAN+rVV10": 14.3, "optB86b-vdW": 15.8, "LDA": 18.2}, "breathing_mode_of_rigid_layers_per_cm": {"r²SCAN+rVV10": 25.9, "rev-vdW-DF2": 26.4, "optB86b-vdW": 26.3, "LDA": 28.8}, "gap_eV": {"r²SCAN+rVV10": 0.745, "LDA": 0.242, "HSE06": 1.103}, "valence_and_conduction_edges_against_the_vacuum_above_eV": {"r²SCAN+rVV10": [-5.841, -5.096], "LDA": [-5.553, -5.312], "HSE06": [-6.041, -4.938]}, "their_places": {"r²SCAN+rVV10": ["0.20 of the way from Γ to M, with 57% and 43% on the layers from the bottom", "M, with 40% and 60% on the layers from the bottom"], "rev-vdW-DF2 with spin–orbit coupling": ["Γ, with 65% and 35% on the layers from the bottom", "M, with 36% and 64% on the layers from the bottom"], "HSE06": ["0.20 of the way from Γ to M, with 55% and 45% on the layers from the bottom", "M, with 41% and 59% on the layers from the bottom"]}}, "bridge": {"sites": "midway between the hollows", "energy_over_the_first_hollow_meV_per_cell": {"r²SCAN+rVV10": 14.73, "LDA": 21.51, "HSE06-D3(BJ)": 24.66}, "spacing_A": {"r²SCAN+rVV10": 3.315, "LDA": 3.014}, "upward_force_left_on_the_upper_layer_eV_per_A_per_cell": {"HSE06-D3(BJ)": -0.108}}, "eclipsed": {"sites": "AbC CbA", "energy_over_the_first_hollow_meV_per_cell": {"r²SCAN+rVV10": 72.17, "LDA": 85.36, "HSE06-D3(BJ)": 122.17}, "spacing_A": {"r²SCAN+rVV10": 3.864, "rev-vdW-DF2": 3.759, "optB86b-vdW": 3.758, "LDA": 3.707}, "upward_force_left_on_the_upper_layer_eV_per_A_per_cell": {"HSE06-D3(BJ)": -0.087}}}, "sliding_between_the_hollows": {"change_in_the_step_from_the_first_to_the_second_mV": {"r²SCAN+rVV10": -14.3, "rev-vdW-DF2": -39.1, "optB86b-vdW": -37.6, "LDA": -38.5, "HSE06-D3(BJ)": -9.9}, "half_the_change_in_polarisation_pC_per_m": {"r²SCAN+rVV10": 0.063, "rev-vdW-DF2": 0.173, "optB86b-vdW": 0.166, "LDA": 0.171, "HSE06-D3(BJ)": 0.044}, "methods_agree_on_that_change's_sign": "yes", "barrier_from_the_lower_hollow_meV_per_cell": {"r²SCAN+rVV10": 14.73, "LDA": 21.51}, "barrier_from_the_lower_hollow_meV_per_A2": {"r²SCAN+rVV10": 1.268, "LDA": 1.895}, "largest_shear_stress_out_of_the_lower_hollow_MPa": {"r²SCAN+rVV10": 303.0, "LDA": 463.0}}, "lone_wall_between_opposite_domains": {"model": "These are worked out from each method's sliding curve and the layer's stiffness, by the continuum Frenkel–Kontorova model of two flat sheets that share the strain, and not from a cell with a wall in it. A shear wall runs along the slip, and a tensile one across it. The width is the slip over its steepest gradient.", "layer's_C11_and_C12_N_per_m": {"r²SCAN+rVV10": [95.9, 28.7], "rev-vdW-DF2": [83.8, 25.5], "optB86b-vdW": [85.0, 26.1], "LDA": [90.9, 29.0]}, "shear_wall's_energy_eV_per_nm": {"r²SCAN+rVV10": 0.726, "optB86b-vdW": 0.75, "LDA": 0.85}, "shear_wall's_width_nm": {"r²SCAN+rVV10": 4.3, "optB86b-vdW": 3.68, "LDA": 3.34}, "tensile_wall's_energy_eV_per_nm": {"r²SCAN+rVV10": 1.227, "optB86b-vdW": 1.275, "LDA": 1.457}, "tensile_wall's_width_nm": {"r²SCAN+rVV10": 7.26, "optB86b-vdW": 6.25, "LDA": 5.72}}, "r²SCAN+rVV10_along_the_long_diagonal": {"shift_from_the_eclipsed_stacking_A": [0.0, 1.057, 2.115, 2.644, 3.172], "energy_meV_per_cell": [72.17, 45.24, 0.0, 8.36, 14.73], "spacing_A": [3.864, 3.581, 3.203, 3.259, 3.315], "potential's_step_mV": [0.0, 3.2, 7.1, 6.0, 0.0]}, "r²SCAN+rVV10_structure_in_the_first_hollow": {"cell_A": [[3.1723, -1.8315, 0.0], [3.1723, 1.8315, 0.0], [0.0, 0.0, 24.0]], "fractional_positions": {"Se": "0.0000 0.0000 0.2974; 0.6667 0.6667 0.4333; 0.0000 0.0000 0.5667; 0.3333 0.3333 0.7025", "Sn": "0.3333 0.3333 0.3653; 0.6667 0.6667 0.6347"}}, "notes_on_the_results": {"doubts": ["No result for the RPA: It wasn't run, since a GGA's gap is too small for the RPA on this mesh."]}, "run_times": ["r²SCAN+rVV10 relaxation in VASP, 8 runs (3 to 6 atoms): 48 to 279 s each on 8 vCPUs (AMD EPYC, Intel Xeon).", "r²SCAN+rVV10 relaxation in VASP, 4 runs (6 atoms): 320 to 383 s each on 16 vCPUs (AMD EPYC, Intel Xeon).", "r²SCAN+rVV10 single point and bands in VASP (6 atoms): 108 s on 16 vCPUs (AMD EPYC).", "r²SCAN+rVV10 single points in VASP (6 atoms): 524 s on 8 vCPUs (AMD EPYC).", "rev-vdW-DF2 relaxation in VASP, 10 runs (3 to 6 atoms): 18 to 195 s each on 8 vCPUs (AMD EPYC, Intel Xeon).", "rev-vdW-DF2 single point and bands in VASP (6 atoms): 109 s on 8 vCPUs (AMD EPYC).", "rev-vdW-DF2 single point and bands with spin–orbit coupling in VASP (6 atoms): 244 s on 16 vCPUs (Intel Xeon).", "rev-vdW-DF2 single points in VASP (6 atoms): 233 s on 8 vCPUs (Intel Xeon).", "optB86b-vdW relaxation in VASP, 10 runs (3 to 6 atoms): 26 to 292 s each on 8 vCPUs (AMD EPYC, Intel Xeon).", "optB86b-vdW single point and bands in VASP (6 atoms): 126 s on 8 vCPUs (AMD EPYC).", "optB86b-vdW single points in VASP (6 atoms): 259 s on 8 vCPUs (AMD EPYC).", "LDA relaxation in VASP, 10 runs (3 to 6 atoms): 18 to 258 s each on 8 vCPUs (AMD EPYC, Intel Xeon).", "LDA single point and bands in VASP (6 atoms): 77 s on 8 vCPUs (AMD EPYC).", "LDA single points in VASP (6 atoms): 113 s on 8 vCPUs (AMD EPYC).", "HSE06-D3(BJ) single point in VASP, 3 runs (6 atoms): 575 to 882 s each on 32 vCPUs (AMD EPYC, Intel Xeon).", "r²SCAN+rVV10 single points with spin in VASP (6 atoms): 494 s on 8 vCPUs (AMD EPYC).", "r²SCAN+rVV10 single points of the layers, together and alone, in VASP (6 atoms): 178 s on 8 vCPUs (Intel Xeon)."]}